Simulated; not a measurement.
{"formula": "ErTi2Ga4", "space_group": "I4/mmm", "property": "relaxed structure and formation energy", "method": {"name": "r²SCAN", "program": "our DFT code", "known_error": "On compounds of trivalent lanthanides with 4f in the core in our tests, it missed measured volumes by 1.5% and five formation enthalpies by 0.1 eV per atom on average. Its competing phases and elements may have used one too. Put on one zero, their energies agreed within 0.13 meV per atom in nine of ten, but about one magnetic run in fifty ended in another state."}, "notes": ["A learned potential took the relaxation's first steps, and DFT finished it. No distortion of lower symmetry was looked for, except any that an order of spins or orbitals brings, so the crystal may be unstable against one.", "The hull is built from a list of measured and predicted phases of these elements, in the same method. Most of those were relaxed by a learned potential and then loosely by DFT, which in a few left the potential's cell as it was.", "The states at the Fermi level are averaged over about 0.1 eV.", "Our list of phases has no other structure of this formula, so none was compared.", "Er is calculated as trivalent, with its 4f electrons held in the core, so their moment and levels are left out. Its PAW file is pslibrary's, regenerated with an added f projector that was set by agreement with VASP.", "Holding 4f in the core leaves false steps in formation energy from one lanthanide to the next. The energy above the hull mostly cancels these steps. A frozen 4f shell overstates the lanthanides' contraction. In our r²SCAN tests against measured cells, insulators' volumes were typically 2% too large with Pr or Nd and 1 to 2% too small with Dy to Tm, against 0.5% too large with Y, La or Lu.", "r²SCAN can give a metal moments that are too large, or that the real one lacks, and can choose the wrong order."], "values": {"formation_energy_eV_per_atom": -0.607, "energy_above_hull_meV_per_atom": 7, "band_gap_eV": 0.0, "states_at_fermi_level_per_eV_per_atom": 0.5, "unenhanced_sommerfeld_coefficient_mJ_per_K2_per_mol_of_atoms": 1.19, "density_g_per_cm3": 7.37, "volume_Å3_per_atom": 17.45, "magnetic_order_without_4f_moments": "antiferromagnetic", "kind_of_order_is_decided_in_this_method": true, "net_moment_without_4f_moments_μB_per_formula_unit": 0.0, "dimensions_of_bonding": 3, "is_polar": false, "nearest_neighbours_Å": {"Ga–Ga": 2.59, "Ti–Ti": 2.76, "Er–Ga": 2.87}, "neighbours": {"Er": "12 Ga (4 at 2.87 and 8 at 3.32 Å)", "Ti": "2 Ti at 2.76 Å and 8 Ga at 2.78 Å", "Ga": "4 Ga (2 at 2.59 and 2 at 2.95 Å), 4 Ti at 2.78 Å and 3 Er (1 at 2.87 and 2 at 3.32 Å)"}, "shortest_distances_of_other_pairs_Å": {"Er–Ti": 3.6}, "lowest_mixture_of_other_formulas": [{"formula": "TiGa", "space_group": "P4/mmm", "share_of_atoms": 0.571, "formation_energy_eV_per_atom": -0.527, "structure_is_from": "the Materials Project"}, {"formula": "ErGa2", "space_group": "P6/mmm", "share_of_atoms": 0.429, "formation_energy_eV_per_atom": -0.731, "structure_is_from": "the Materials Project"}], "energy_above_that_mixture_meV_per_atom": 7}, "measured": ["Measured at an unlisted temperature: a = 6.706 Å and c = 5.470 Å (Dopovidi Akademii Nauk Ukrains'koi RSR, Seriya A: Fiziko-Matematichni Ta Tekhnichni Nauki 42, 75, 1980; COD 1524446). The relaxed volume is 0.7% smaller. In the measured cell, the relaxed fractional coordinates put every atom within 0.05 Å of its measured place.", "The measured magnetic order of its Er atoms is ferromagnetic, by neutron diffraction (Saad et al., 2018). The calculation holds the 4f electrons of Er in the core, and so leaves out their moments.", "The measured direction of the moments of its Er atoms is along c, by neutron diffraction (Saad et al., 2018). The calculation holds the 4f electrons of Er in the core, and so leaves out their moments.", "A real order can be non-collinear, or repeat over a longer distance than any of the few arrangements that are calculated.", "Measured: density 7.32 g/cm³ (YbMo2Al4 type, X-ray density, powder diffraction).", "Measured: volume 17.57 Å³/atom (diffraction)."], "structure": {"cell": {"a": 6.647, "c": 5.529}, "sites": [["Er", "2a", 0, 0, 0], ["Ti", "4d", 0, 0.5, 0.25], ["Ga", "8h", 0.305, 0.305, 0]], "relaxed_in": "r²SCAN", "before_relaxation": {"source": "a measured one from the Crystallography Open Database", "space_group": "I4/mmm", "cell": {"a": 6.706, "c": 5.47}, "sites": [["Er", "2a", 0, 0, 0], ["Ti", "4d", 0, 0.5, 0.25], ["Ga", "8h", 0.3, 0.3, 0]]}}, "notes_on_the_results": {"notes": ["The formation energy is relative to hcp Er (taken without spin, though weak 5d moments would lower it by about 20 meV per atom), ω-Ti (lower in r²SCAN than its usual form) and α-Ga.", "The relaxed crystal is itself among the listed phases, one from the Materials Project, and the Materials Project or the COD lists a sample in its space group."]}, "run_times": {"relaxation_and_ground_state": ["Our DFT code, r²SCAN single point, 7 runs: from 10 s (7 atoms, 96 k-points, spin-polarised) to 35 s (14 atoms, 128 k-points, spin-polarised, light settings) on 4 vCPUs (AMD EPYC), summing to 2.5 min.", "Our DFT code, r²SCAN single point, 5 runs (spin-polarised): from 8 s (14 atoms, 128 k-points, light settings) to 26 s (28 atoms, 64 k-points, light settings) on 16 vCPUs (AMD EPYC), summing to 82 s.", "Our DFT code, r²SCAN relaxation, 3 runs (spin-polarised): from 11 s (7 atoms, 7×7×7 k-mesh, 6 steps) to 32 s (14 atoms, 360 k-points, 5 steps) on 16 vCPUs (AMD EPYC), summing to 56 s.", "Our DFT code, r²SCAN single point, 3 runs (spin-polarised, light settings): from 61 s to 74 s (both of those: 14 atoms, 128 k-points) on 4 vCPUs (AMD EPYC), summing to 3.4 min.", "Our DFT code, r²SCAN single point (28 atoms, 64 k-points, spin-polarised, light settings): 57 s on 16 vCPUs (AMD EPYC).", "Our DFT code, r²SCAN single point with band energies (14 atoms, 360 k-points, bands at 108 k-points, spin-polarised): 29 s on 16 vCPUs (AMD EPYC).", "Together these used 84 vCPU-minutes."]}}